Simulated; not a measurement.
{"formula": "Na2IrH7", "space_group": "C2/c", "property": "refractive index and optical absorption", "method": {"name": "r²SCAN+rVV10 by independent particles, moved to HSE06's gap, without excitons, local fields, phonons or spin–orbit coupling", "program": "dft", "known_error": "In our tests on 54 crystals with direct gaps over 1.2 eV, it missed the refractive index measured below the gap by 3% on average, while Abbe numbers were about a quarter too high, and absorption near the edge was often only half the measured."}, "notes": ["Local fields would lower the index and the absorption most for light polarised perpendicular to its layers. In our tests on four layered semiconductors, that index less the one within the layers was 0.2 to 0.6 too high, so a large birefringence may be half the real one, and a small one many times too small or of the wrong sign. If p, d or f levels of Ir form a band edge, spin–orbit coupling mixes them, which can brighten a weak or forbidden transition, though not one that parity forbids, and can shrink the spread between polarisations.", "If this gap lies between the filled and the empty d levels of Ir, excitations within that shell can absorb light far below it.", "The onsets share the error of HSE06's gap. In our tests on nine compounds of Pd, Pt or Ir without moments, none an oxide, fluoride or chloride, HSE06 missed the measured gap by 0.3 eV on average, either way.", "The remaining notes are on the crystal's structure and ground state.", "The gap in r²SCAN+rVV10 is typically 20 to 30% too narrow, by our tests.", "With spin–orbit coupling a gap in r²SCAN+rVV10 is usually too narrow, so it needn't be nearer the real one than the gap without."], "caution": "Some of these results are doubtful; see the notes after them.", "values": {"refractive_index_at_long_wavelengths": 1.8, "electronic_permittivity": 3.25, "refractive_index_at_589_nm": 1.84, "refractive_index_at_589_nm_by_polarisation": {"at 21° from c": 1.83, "at 57° from a": 1.84, "along b": 1.85}, "birefringence_at_long_wavelengths": 0.023, "birefringence_at_589_nm": 0.024, "abbe_number": 30, "onset_of_direct_absorption_at_1_per_μm_eV": 5.21, "onset_above_band_gap_eV": 0.52, "onset_of_direct_absorption_at_10_per_μm_eV": 5.89, "direct_absorption_at_589_nm_per_μm": 0, "efficiency_of_an_ideal_solar_cell_0.5_μm_thick_by_direct_absorption_percent": 0.0}, "structure": {"cell": {"a": 11.746, "b": 4.89, "c": 9.252, "beta": 126.56}, "sites": [["Na", "8f", 0.114, 0.2383, 0.0261], ["Ir", "4e", 0, 0.2522, 0.25], ["H", "4e", 0, 0.5783, 0.25], ["H", "8f", 0.0807, 0.2543, 0.471], ["H", "8f", 0.0981, 0.009, 0.7739], ["H", "8f", 0.1484, 0.3734, 0.2997]], "relaxed_in": "r²SCAN+rVV10", "starting_structure": "a calculated one from the Alexandria database"}, "ground_state": {"method": "r²SCAN+rVV10", "program": "dft", "energy_above_hull_meV_per_atom": 57, "magnetic_order": "none"}, "notes_on_the_results": {"notes": ["Every transition is moved up by 0.74 eV, which makes the least direct gap 4.94 eV, as in HSE06. The band gap in HSE06 is 4.68 eV, and without phonons nothing is absorbed between the two.", "The transition across r²SCAN+rVV10's least direct gap, at Γ, is forbidden or nearly so: its Kane energy 2|p|²/m is under 0.01 eV. The first transition at that point whose mean Kane energy is 1 eV or more lies 1.00 eV higher.", "Some polarisation reaches 1 per μm at 5.08 eV, and at 5.32 eV all of them do, a spread of 0.25 eV. The first polarisation lies along b and the last at 14° from a, 90° apart.", "Up to 12 eV, the mean ε₂, smoothed by 0.1 eV, has peaks of 6.5 at 7.0 eV and 3.5 at 10.7 eV.", "Spin–orbit coupling, which is left out, narrows the least direct gap by 0.15 eV, and may move the onsets by as much.", "The remaining notes are on the crystal's structure and ground state.", "The crystal lies 57 meV per atom above another structure of this formula, one from our own calculations in space group Cmcm."]}, "run_times": {"this_property": ["HSE06 single point (20 atoms, 24 k-points): 19 s on 16 vCPUs (Intel Xeon).", "r²SCAN+rVV10 single point with independent-particle optics (20 atoms, 72 k-points, 36-point k-mesh for the optics, 103 bands, k·p interpolation between the k-points): 84 s on 4 vCPUs (Intel Xeon).", "r²SCAN+rVV10 single point with independent-particle optics (20 atoms, 72 k-points, 1 k-point for the optics, 42 empty bands): 36 s on 4 vCPUs (Intel Xeon).", "Together these used 13 vCPU-minutes."]}}